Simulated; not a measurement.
{"formula": "Sr3In2Al2", "space_group": "C2/m", "property": "relaxed structure and formation energy", "method": {"name": "r²SCAN", "program": "dft", "known_error": "On alloys and other crystals with few anions or none in our tests, it missed measured formation enthalpies by 0.05 eV per atom and volumes by 1.5% on average. Its competing phases and elements may have used any of our builds. Put on one zero, their energies agreed within 0.13 meV per atom in nine of ten, but about one magnetic run in fifty ended in another state."}, "notes": ["A learned potential took the relaxation's first steps, and DFT finished it. No distortion of lower symmetry was looked for, except any that an order of spins or orbitals brings, so the crystal may be unstable against one.", "The hull is built from a list of measured and predicted phases of these elements, in the same method. Most of those were relaxed by a learned potential and then loosely by DFT, which in a few left the potential's cell as it was.", "The states at the Fermi level are averaged over about 0.1 eV.", "A label such as Sr1 counts that element's sites, in the structure's order.", "The formation energy is relative to fcc Sr (ferromagnetic in r²SCAN, unlike the real metal; the moments lower that metal by about 8 meV per Sr atom), tetragonal In and fcc Al.", "Our list of phases has no other structure of this formula, so none was compared."], "structure": {"cell": {"a": 12.488, "b": 4.464, "c": 8.992, "beta": 115.06}, "sites": [["Sr", "2a", 0, 0, 0], ["Sr", "4i", 0.1919, 0, 0.6458], ["In", "4i", 0.4784, 0, 0.6637], ["Al", "4i", 0.3021, 0, 0.0642]], "relaxed_in": "r²SCAN", "before_relaxation": {"source": "a calculated one from the Alexandria database", "space_group": "C2/m", "cell": {"a": 12.538, "b": 4.436, "c": 9.057, "beta": 115.06}, "sites": [["Sr", "2a", 0, 0, 0], ["Sr", "4i", 0.1936, 0, 0.6489], ["In", "4i", 0.4764, 0, 0.6641], ["Al", "4i", 0.3033, 0, 0.0637]]}}, "values": {"formation_energy_eV_per_atom": -0.427, "energy_above_hull_meV_per_atom": 24, "cohesive_energy_eV_per_atom": 2.91, "band_gap_eV": 0.0, "states_at_fermi_level_per_eV_per_atom": 0.41, "unenhanced_sommerfeld_coefficient_mJ_per_K2_per_mol_of_atoms": 0.96, "density_g_per_cm3": 4.0, "volume_Å3_per_atom": 32.44, "magnetic_order": "none", "dimensions_of_bonding": 3, "is_polar": false, "nearest_neighbours_Å": {"Al–Al": 2.6, "In–Al": 2.8, "Sr–Al": 3.41}, "neighbours": {"Sr1": "6 Al (4 at 3.55 and 2 at 3.57 Å) and 4 In at 3.67 Å", "Sr2": "3 Al at 3.41 Å, 5 In (2 at 3.50, 1 at 3.51 and 2 at 3.53 Å) and 2 Sr at 4.15 Å", "In": "1 Al at 2.80 Å, 1 In at 3.21 Å and 7 Sr at 3.50 to 3.67 Å", "Al": "2 Al at 2.60 Å, 1 In at 2.80 Å and 6 Sr (3 at 3.41, 2 at 3.55 and 1 at 3.57 Å)"}, "lowest_mixture_of_other_formulas": [{"formula": "SrIn", "space_group": "Fdd2", "share_of_atoms": 0.571, "formation_energy_eV_per_atom": -0.564, "structure_is_from": "the Materials Project"}, {"formula": "SrAl2", "space_group": "Imma", "share_of_atoms": 0.429, "formation_energy_eV_per_atom": -0.3, "structure_is_from": "the Materials Project"}], "energy_above_that_mixture_meV_per_atom": 24}, "notes_on_the_results": {"notes": ["No moments survive from a start with parallel spins."]}, "run_times": {"relaxation_and_ground_state": ["The learned potential PET-MAD, first guess at the structure, which DFT may not use (7 atoms): 12 s on 4 vCPUs (Intel Xeon).", "r²SCAN single point, 3 runs (7 atoms): from 12 s (144 k-points, light settings) to 15 s (144 k-points, spin-polarised, light settings) on 4 vCPUs (AMD EPYC), summing to 41 s.", "r²SCAN single point (7 atoms, 450 k-points): 8 s on 16 vCPUs (AMD EPYC).", "r²SCAN relaxation (7 atoms, 200 k-points, 5 steps): 12 s on 16 vCPUs (AMD EPYC).", "r²SCAN single point with band energies (7 atoms, 240 k-points, bands at 282 k-points): 9 s on 16 vCPUs (AMD EPYC).", "Together these used 11 vCPU-minutes."]}}